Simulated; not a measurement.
{"formula": "MnF5", "space_group": "P2_1", "property": "electric field gradients and quadrupole couplings", "method": {"name": "r²SCAN+U+rVV10 (U = 1.7 eV on Mn)", "program": "dft", "known_error": "In our tests on 74 crystals, none a known magnet or with a U, 83 quadrupole couplings lay typically 10% from the measured ones, but small ones can be far off, and in four salts with nearly degenerate d orbitals Fe's Mössbauer splittings were mostly 1.6 to 3 times too large."}, "notes": ["The gradients are for atoms at rest. Vzz is the tensor's principal value of largest size. A coupling is the size of eQVzz/h, for the isotope's tabulated quadrupole moment Q (Stone, IAEA, INDC(NDS)-0833, 2021). A site's number counts its element's sites in the structure's order.", "The gradients are those of the magnetic state, whose order, uneven filling of the orbitals or slight distortion can give a site a gradient or an asymmetry that the structure's symmetry forbids. Where it makes a site's atoms differ, the largest is given. An NQR line leaves out the hyperfine field of that order, which would split it.", "The remaining notes are on the crystal's structure and ground state.", "In our tests on five chlorides and bromides, the gap in r²SCAN with a U was up to 1.5 eV too narrow. We have tested no fluoride, whose gap may be several eV too narrow.", "r²SCAN+U+rVV10 can choose the wrong magnetic order, or give one to a crystal that really has none."], "caution": "Some of these results are doubtful; see the notes after them.", "values": {"sites": {"Mn1": {"Vzz_1e21_V_per_m2": 8.09, "asymmetry": 0.61, "Vzz_axis": "at 14° to its shortest bond (to F)", "isotope": "55Mn", "quadrupole_coupling_size_MHz": 64.6, "highest_NQR_line_MHz": 18.2}, "Mn2": {"Vzz_1e21_V_per_m2": 7.24, "asymmetry": 0.49, "Vzz_axis": "at 36° to its shortest bond (to F)", "isotope": "55Mn", "quadrupole_coupling_size_MHz": 57.7, "highest_NQR_line_MHz": 16.6}, "F1": {"Vzz_1e21_V_per_m2": 15.2, "asymmetry": 0.82}, "F2": {"Vzz_1e21_V_per_m2": 14.8, "asymmetry": 0.7}, "F3": {"Vzz_1e21_V_per_m2": 14.5, "asymmetry": 0.91}, "F4": {"Vzz_1e21_V_per_m2": 15.8, "asymmetry": 0.43}, "F5": {"Vzz_1e21_V_per_m2": 16.4, "asymmetry": 0.24}, "F6": {"Vzz_1e21_V_per_m2": 18.0, "asymmetry": 0.03}, "F7": {"Vzz_1e21_V_per_m2": 16.6, "asymmetry": 0.43}, "F8": {"Vzz_1e21_V_per_m2": 16.1, "asymmetry": 0.52}, "F9": {"Vzz_1e21_V_per_m2": 15.8, "asymmetry": 0.71}, "F10": {"Vzz_1e21_V_per_m2": 15.8, "asymmetry": 0.65}}}, "structure": {"cell": {"a": 5.141, "b": 8.569, "c": 6.695, "beta": 95.6}, "sites": [["Mn", "2a", 0.1606, 0, 0.0555], ["Mn", "2a", 0.2911, 0.4076, 0.5866], ["F", "2a", 0.1512, 0.136, 0.2424], ["F", "2a", 0.1972, 0.8299, 0.9259], ["F", "2a", 0.0488, 0.5876, 0.1197], ["F", "2a", 0.1304, 0.4017, 0.8381], ["F", "2a", -0.011, 0.42, 0.4569], ["F", "2a", 0.43, 0.084, 0.9693], ["F", "2a", 0.377, 0.8863, 0.2601], ["F", "2a", 0.5586, 0.9089, 0.6278], ["F", "2a", 0.2839, 0.2092, 0.615], ["F", "2a", 0.3244, 0.6029, 0.6373]], "relaxed_in": "r²SCAN+U+rVV10 (U = 1.7 eV on Mn)", "starting_structure": "a guess, made by putting other elements into another crystal's structure, and relaxing or resizing it with learned potentials"}, "ground_state": {"method": "r²SCAN+U+rVV10", "program": "dft", "energy_above_hull_meV_per_atom": 62, "magnetic_order": "ferromagnetic"}, "notes_on_the_results": {"notes": ["By Löwdin's projections, Mn1's d orbitals hold 4.76 electrons, and dxy + dx²−y² − (dxz + dyz)/2 − dz² is +0.17, with z along the axis of Vzz; Mn2's d orbitals hold 4.76 electrons, and dxy + dx²−y² − (dxz + dyz)/2 − dz² is +0.14, with z along the axis of Vzz. These counts move charge from anions to cations, so they compare only between sites with like neighbours, and to about 0.03 electron. A positive imbalance makes Vzz more positive, but uneven p orbitals, which aren't counted, often outweigh it.", "Where the asymmetry is near 1, Vzz's sign and axis say little.", "The remaining notes are on the crystal's structure and ground state.", "The crystal's relaxation moved far from the starting structure.", "The electrons with a U may settle in several states, and this is the lowest that a search found in this cell."]}, "run_times": {"this_property": ["r²SCAN+U+rVV10 single point with electric field gradients (24 atoms, 144 k-points, spin-polarised): 81 s on 16 vCPUs (AMD EPYC).", "r²SCAN+U+rVV10 single point (24 atoms, 144 k-points, spin-polarised): 80 s on 16 vCPUs (AMD EPYC).", "Together these used 43 vCPU-minutes."]}}